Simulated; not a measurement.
{"series": "F between two crystals of C54 TiSi2(001)", "what_changes": "its amount", "about": "These values are gathered from the members' own records, and the series may have further members that aren't given here. A pair of members is compared in the methods that have both. The methods disagree on it if two put it in opposite orders, each by more than any stated margin, and it's otherwise too close to tell if one is within that margin. Signs are counted likewise. A percentage is null where the mean size is within the margin. Agreement between methods doesn't show that they're right.", "quantities": [{"quantity": "the specific resistance at 300 K, in fΩ m²", "methods_and_checks": ["Landauer transmission at zero bias between perfect leads, by plane-wave DFT, with every method on one structure. The value is 1/G − (1/G₁ + 1/G₂)/2, where G₁ and G₂ are the ballistic conductances of the two leads alone. A join with foreign atoms is in the lowest form that was found with the conductors' faces free to rearrange, and not as a process would leave it. Leads of one conductor are aligned or twinned, so their clean join has no ordinary grain boundary and little or no resistance, whereas two conductors' has its own. Its values can differ twofold between nearly tied forms, or between repeats. This method missed its lab check. On sharp joins of 27 pairs of elemental metals, the main method differed from the resistances measured in cold, mostly sputtered multilayers by a factor of 1.8 on average, with 16 too high, and several off by over threefold. A magnet counted by a quarter of the sum of its two spins' resistances. Without the 4 pairs that mix most in those samples the mean factor was 1.6. Where two pairs' measurements differ by over 75%, it ordered them rightly 83% of the time. Through a layer of h-BN it was many orders of magnitude under the one measurement, whose transferred sheet may not have been in clean contact. We found no usable measurement for a conducting liner, a residue or a compound's join."], "members": [{"member": "about 3 F atoms per nm²", "note": "It has 3.4 per nm². From the bottom up, the repeat's layers of atoms around the F are 6 Si + 3 Ti / 6 Si + 3 Ti / 4 Si + 2 F + 2 Ti (over 0.6 Å) / 6 Si + 3 Ti / 6 Si + 3 Ti, with 2.1, 2.1, 2.2 and 2.1 Å between their mean heights. The plane there that the fewest bonds between the leads' atoms cross has 65% as many as in the lower crystal, counting a bond as fading from 2.62 to 2.93 Å. Other forms, in r²SCAN: 2.26 (0.02 J/m² higher) and 2.01 (0.04 J/m² higher).", "r²SCAN": 2.0, "PBEsol": 1.99, "LAK": 1.97}, {"member": "about 7.5 F atoms per nm²", "note": "It has 6.8 per nm². From the bottom up, the repeat's layers of atoms around the F are 6 Si + 3 Ti / 6 Si + 3 Ti / 4 F + 2 Si + 1 Ti (over 0.8 Å) / 6 Si + 3 Ti / 6 Si + 3 Ti, with 2.1, 2.0, 2.0 and 2.1 Å between their mean heights. The plane there that the fewest bonds between the leads' atoms cross has 41% as many as in the lower crystal, counting a bond as fading from 2.62 to 2.93 Å. Other forms, in r²SCAN: 3.52 (0.08 J/m² higher) and 2.93 (0.09 J/m² higher).", "r²SCAN": 2.53, "PBEsol": 2.53, "LAK": 2.6}, {"member": "about 12 F atoms per nm²", "note": "It has 11.9 per nm². From the bottom up, the repeat's layers of atoms around the F are 6 Si + 3 Ti / 2 F + 2 Si + 2 Ti / 5 F + 2 Si (over 1.7 Å) / 6 Si + 3 Ti / 6 Si + 3 Ti, with 2.1, 1.5, 2.5 and 2.1 Å between their mean heights. The plane there that the fewest bonds between the leads' atoms cross has 6% as many as in the lower crystal, counting a bond as fading from 2.62 to 2.93 Å. Other forms, in r²SCAN: 6.32 (0.02 J/m² higher) and 5.11 (0.02 J/m² higher, and with moments of up to 0.3 μB).", "r²SCAN": 16.6, "PBEsol": 13.6, "LAK": 18.8}], "agreement": {"margin": 0.02, "all methods": {"on_each_member's_sign": {"agree": 3, "disagree": 0}, "on_each_pair's_order": {"agree": 3, "disagree": 0}}, "PBEsol against r²SCAN": {"on_each_member's_sign": {"agree": 3, "disagree": 0}, "on_each_pair's_order": {"agree": 3, "disagree": 0}, "mean_difference": -1.0, "mean_absolute_difference_as_percent_of_the_mean_size": 14.2, "mean_absolute_difference_in_changes_between_members_as_percent_of_their_mean_size": 20.5}, "LAK against r²SCAN": {"on_each_member's_sign": {"agree": 3, "disagree": 0}, "on_each_pair's_order": {"agree": 3, "disagree": 0}, "mean_difference": 0.747, "mean_absolute_difference_as_percent_of_the_mean_size": 10.9, "mean_absolute_difference_in_changes_between_members_as_percent_of_their_mean_size": 15.3}}}, {"quantity": "the least work of separation that was found, with the foreign atoms free to take either face, in J/m²", "methods_and_checks": ["Plane-wave DFT, at 0 K, with the other methods as single points. A join with foreign atoms is in the lowest form that was found with the conductors' faces free to rearrange, and not as a process would leave it. Leads of one conductor are aligned or twinned, so their clean join has no ordinary grain boundary and little or no resistance, whereas two conductors' has its own. Its values can differ twofold between nearly tied forms, or between repeats. The work of separation is the least that was found for a cut at the join, with the foreign atoms free to take any place on either face, so a fast crack may need more. The leads' atoms only relax after each such move, though that can rebuild a face. None comes from or goes to the bulk on parting, so the faces keep any vacancies of the join. Works of adhesion missed our lab check, on 12 similar pairs, nearly all with Cu. Clean cells at 0 K differed from the measurements, most of which were made hot, by 99% of their size on average (10 too high)."], "members": [{"member": "about 3 F atoms per nm²", "note": "It has 3.4 per nm². From the bottom up, the repeat's layers of atoms around the F are 6 Si + 3 Ti / 6 Si + 3 Ti / 4 Si + 2 F + 2 Ti (over 0.6 Å) / 6 Si + 3 Ti / 6 Si + 3 Ti, with 2.1, 2.1, 2.2 and 2.1 Å between their mean heights. The plane there that the fewest bonds between the leads' atoms cross has 65% as many as in the lower crystal, counting a bond as fading from 2.62 to 2.93 Å. On parting, 7 Si of the leads moved by over 1 Å (up to 3.2), and the work includes whatever that rebuilding gains.", "r²SCAN": 1.96, "PBEsol": 2.39, "RPBE": 1.51}, {"member": "about 7.5 F atoms per nm²", "note": "It has 6.8 per nm². From the bottom up, the repeat's layers of atoms around the F are 6 Si + 3 Ti / 6 Si + 3 Ti / 4 F + 2 Si + 1 Ti (over 0.8 Å) / 6 Si + 3 Ti / 6 Si + 3 Ti, with 2.1, 2.0, 2.0 and 2.1 Å between their mean heights. The plane there that the fewest bonds between the leads' atoms cross has 41% as many as in the lower crystal, counting a bond as fading from 2.62 to 2.93 Å. On parting, 1 Si of the leads moved by over 1 Å (up to 2.1), and the work includes whatever that rebuilding gains.", "r²SCAN": 1.15, "PBEsol": 1.24, "RPBE": 0.59}, {"member": "about 12 F atoms per nm²", "note": "It has 11.9 per nm². From the bottom up, the repeat's layers of atoms around the F are 6 Si + 3 Ti / 2 F + 2 Si + 2 Ti / 5 F + 2 Si (over 1.7 Å) / 6 Si + 3 Ti / 6 Si + 3 Ti, with 2.1, 1.5, 2.5 and 2.1 Å between their mean heights. The plane there that the fewest bonds between the leads' atoms cross has 6% as many as in the lower crystal, counting a bond as fading from 2.62 to 2.93 Å. On parting, 2 Si + 1 Ti of the leads moved by over 1 Å (up to 3.2), and the work includes whatever that rebuilding gains. A small or negative work, as in RPBE, is unsure, since these methods have no long-range dispersion and only r²SCAN relaxed the gap.", "r²SCAN": 0.56, "PBEsol": 0.48}]}]}